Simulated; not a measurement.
{"formula": "Hf2Ti3N4", "space_group": "P-3m1", "property": "relaxed structure and formation energy", "method": {"name": "r²SCAN", "program": "dft", "known_error": "On compounds other than oxides and halides in our tests, it missed measured formation enthalpies by 0.06 eV per atom and volumes by 1.6% on average. Its competing phases and elements may have used any of our builds. Put on one zero, their energies agreed within 0.13 meV per atom in nine of ten, but about one magnetic run in fifty ended in another state."}, "notes": ["A learned potential took the relaxation's first steps, and DFT finished it. No distortion of lower symmetry was looked for, except any that an order of spins or orbitals brings, so the crystal may be unstable against one.", "The values with spin–orbit coupling rest on a further run, with no atom moved. All the others leave it out.", "The hull is built from a list of measured and predicted phases of these elements, in the same method. Most of those were relaxed by a learned potential and then loosely by DFT, which in a few left the potential's cell as it was.", "In our tests the cohesive energies of 22 transition metals missed by 0.4 eV per atom on average, and a compound carries its elements' errors in proportion.", "The states at the Fermi level are averaged over about 0.1 eV.", "A label such as Ti1 counts that element's sites, in the structure's order.", "The formation energy is relative to hcp Hf, ω-Ti (lower in r²SCAN than its usual form) and N₂ molecules.", "Our list of phases has no other structure of this formula, so none was compared."], "structure": {"cell": {"a": 3.096, "c": 12.427}, "sites": [["Hf", "2d", "1/3", "2/3", 0.2047], ["Ti", "1a", 0, 0, 0], ["Ti", "2d", "1/3", "2/3", 0.5946], ["N", "2c", 0, 0, 0.3108], ["N", "2d", "1/3", "2/3", 0.9022]], "relaxed_in": "r²SCAN", "before_relaxation": {"source": "a calculated one from the Alexandria database", "space_group": "P-3m1", "cell": {"a": 3.108, "c": 12.466}, "sites": [["Hf", "2d", "1/3", "2/3", 0.2049], ["Ti", "1a", 0, 0, 0], ["Ti", "2d", "1/3", "2/3", 0.5949], ["N", "2c", 0, 0, 0.311], ["N", "2d", "1/3", "2/3", 0.902]]}}, "values": {"formation_energy_eV_per_atom": -1.733, "energy_above_hull_meV_per_atom": 65, "cohesive_energy_eV_per_atom": 6.84, "band_gap_eV": 0.0, "states_at_fermi_level_per_eV_per_atom": 0.37, "unenhanced_sommerfeld_coefficient_mJ_per_K2_per_mol_of_atoms": 0.88, "density_g_per_cm3": 8.96, "volume_Å3_per_atom": 11.46, "magnetic_order": "none", "formation_energy_with_spin_orbit_eV_per_atom": -1.731, "band_gap_with_spin_orbit_eV": 0.0, "states_at_fermi_level_with_spin_orbit_per_eV_per_atom": 0.38, "dimensions_of_bonding": 3, "is_polar": false, "nearest_neighbours_Å": {"Ti–N": 2.14, "Hf–N": 2.22}, "neighbours": {"Hf": "6 N (3 at 2.22 and 3 at 2.23 Å), 6 Ti (3 at 3.07 and 3 at 3.11 Å) and 6 Hf at 3.10 Å [HfN₆ octahedron]", "Ti1": "6 N at 2.16 Å, 6 Ti at 3.10 Å and 6 Hf at 3.11 Å [TiN₆ octahedron]", "Ti2": "3 N at 2.14 Å, 9 Ti (3 at 2.95 and 6 at 3.10 Å) and 3 Hf at 3.07 Å", "N1": "3 Ti at 2.14 Å and 3 Hf at 2.22 Å", "N2": "3 Ti at 2.16 Å and 3 Hf at 2.23 Å"}, "lowest_mixture_of_other_formulas": [{"formula": "HfTi2N2", "space_group": "Immm", "share_of_atoms": 0.417, "formation_energy_eV_per_atom": -1.675, "structure_is_from": "Alexandria"}, {"formula": "Ti6N5", "space_group": "C2/m", "share_of_atoms": 0.306, "formation_energy_eV_per_atom": -1.854, "structure_is_from": "Alexandria"}, {"formula": "HfN", "space_group": "P6_3/mmc", "share_of_atoms": 0.278, "formation_energy_eV_per_atom": -1.918, "structure_is_from": "OQMD"}], "energy_above_that_mixture_meV_per_atom": 65}, "notes_on_the_results": {"notes": ["Through its 6 N, Hf shares edges with 6 Hf and 6 Ti, and corners with 6 Ti. Through its 6 N, Ti1 shares edges with 6 Hf and 6 Ti, and corners with 6 Hf. Through its 3 N, Ti2 shares edges with 3 Hf, and corners with 3 Hf and 6 Ti (Ti–N–Ti 93°).", "The HfN in the mixture lies 39 meV per atom below a measured form, which is in space group Fm-3m (COD 1539063).", "No lower state came from starting with parallel or opposed spins."]}, "run_times": {"relaxation_and_ground_state": ["The learned potential PET-MAD, first guess at the structure, which DFT may not use (9 atoms): 17 s on 4 vCPUs (AMD EPYC).", "r²SCAN single point, 12 runs: from 4 s (9 atoms, 363 k-points, light settings) to 54 s (18 atoms, 288 k-points, spin-polarised, light settings) on 4 vCPUs, summing to 3.2 min.", "r²SCAN relaxation, 2 runs (9 atoms): 11 s (972 k-points, 4 steps) and 29 s (432 k-points, 5 steps) on 4 vCPUs.", "r²SCAN single point with band energies (9 atoms, 676 k-points, bands at 230 k-points): 5 s on 16 vCPUs (AMD EPYC 9R45).", "r²SCAN single point with density of states (9 atoms, 225 k-points, 1,800-point k-mesh for the density of states): 12 s on 4 vCPUs (Intel Xeon 6975P-C).", "r²SCAN+SOC single point with density of states (9 atoms, 225 k-points, 1,800-point k-mesh for the density of states): 36 s on 4 vCPUs (Intel Xeon Platinum 8488C).", "Together these used 21 vCPU-minutes."]}}